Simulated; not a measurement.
{"step": "(CH3)2NNH2* → N(CH3)2* + NH2*", "covered_by": "PF3*, 3 in the cell, or 2.9 a nm²", "face": "Ru(0001)", "about": "Part of a network of reactions for the thermal atomic layer deposition of Ru on itself. The slab was cut from the crystal at rev-vdW-DF2's lattice (a = 2.711, c = 4.276 Å), and is 6.4 Å thick, with its lowest 50% of atoms held. In rev-vdW-DF2's tests of this slab with Cl, CO and an adatom, a finer k-mesh than the energies' moved an energy of adsorption by up to 0.01 eV (0.5%), a wider cell (where the site was the same) by 0.01 eV (0.6%), and more held layers by 0.07 eV (3.3%), where the percentages are of those energies' mean size.", "method": "Plane-wave PAW DFT in our DFT code. rev-vdW-DF2 made the structures and vibrations, from starts that learned potentials proposed, and r²SCAN+rVV10, optB88-vdW and RPBE are single points on those structures. optB88-vdW is close kin to rev-vdW-DF2, so their agreement shows little. RPBE has no dispersion, so it binds large fragments too weakly, to the slab and to each other. A star marks what is adsorbed. Energies are electronic, with no zero-point energy unless they say so. PET-MAD ran with D3 dispersion. The slab is Ru64, with its lowest 32 atoms held, in a cell of 1.02 nm² by 22.5 Å, with a dipole correction. Its k-mesh is 2×2 shifted for structures and 3×3 shifted for energies, which are extrapolated from a Gaussian smearing of 0.2 eV. Each energy had a search for lower electronic states. rev-vdW-DF2's also tested for a magnet, and the other methods have spin only where it found one. In a bond or a structure the slab's atoms are marked (s) and the layer's (l), and z is from the slab's highest atom under the layer alone. Atoms count as bonded within 1.22 times the sum of their covalent radii plus 0.1 Å, and hollows of different stacking aren't told apart. Wavenumbers are with the slab held still, so by the reduced mass the stretch of a bond to one of its atoms is too low, by up to about half where that atom is much the lighter. The layer is held still too, so the stretch of a heavy atom's bond to one of its light atoms can be several times too low. The layer's copies are spectators, and whatever the equation names is added to them. Every structure has that same count, which stay whole on the slab but are arranged anew, and its energy is taken against the layer alone, as its own search arranged it, which needn't be the lowest way. What is added can squeeze the spectators into the rest of a small cell, which can cost more than on a wide face at this coverage. Only a metal atom that is added, bare or in a complex, may bond to spectators, and not if one of its ligands is their like. Any other bond to one counts as another species, and so as another step. Whether such a layer would form, or last at a process's temperature, isn't tested here. Each reactant and product is at its lowest found, in a cell of its own with the whole layer.", "the_layer_alone_in_rev-vdW-DF2": {"copies_by_their_bonds": {"P to 1 Ru": 3}}, "search": "The learned potential PET-MAD began 18 scans and 40 guesses with the bonds half made, tried tops in 64 further arrangements of the spectators, and refined the lowest. DFT tried 3 of its lowest paths, and a lower one may exist. Moves between sites, of the spectators too, are taken to be faster than the step.", "known_errors": ["Against 15 barriers of small molecules on Ru, Rh, Ir and NiAl, derived from measurements (three are those of functionals that match molecular beams, one of them RPBE), the mean absolute error was 0.41 eV (46% of the mean size) in rev-vdW-DF2, 0.50 (55%) in r²SCAN+rVV10, 0.35 (39%) in optB88-vdW and 0.16 (18%) in RPBE. On average rev-vdW-DF2 put the 7 from the gas 0.56 eV (77%) too low, the 5 splittings on the surface 0.29 eV (31%) too low and the 3 recombinations 0.28 eV (22%) too high. In rev-vdW-DF2, 29 differences between them of over 0.2 eV (0.87 on average) were 58% off, and 86% had the right sign. So rev-vdW-DF2 missed our pass mark (0.2 eV and 25%, with differences under 50% off and 85% right in sign). RPBE met it. Trends between faces are barely tested. No measured case had a halogen, a precursor or a large ligand, or was on Mo or a silicide.", "That check is of clean faces. Among spectators only two values were checked, water's binding among O on Ru and CO's barrier to burning among O on Rh (with 0.44 of a layer, against the measured 0.5), and the mean absolute error was 0.18 eV (20% of the mean size) in rev-vdW-DF2, 0.33 (37%) in r²SCAN+rVV10, 0.18 (21%) in optB88-vdW and 0.27 (30%) in RPBE. These are too few for a pass.", "A lower arrangement may exist. A fragment that is no step's reactant has seldom had such a start.", "Of 161 random states and tops on covered faces, a search twice as long from another seed found one lower by over 0.1 eV for 29 (18%), by 1.12 eV at most, and only a higher one for 25. It found one for 1 of the 2 that had none.", "In 14 random cases with no spin in the narrower cells, VASP's r²SCAN+rVV10 gave the saddles' heights over their two ends within 0.008 eV of this program's on average (1.0% of their mean size), and 0.04 eV at worst."], "outcome": "The top is a saddle that was converged on DFT's forces, with a negative curvature along its mode. DFT relaxations from its two sides gave the structures before and after it. Those could stop at 0.05 eV/Å, so either may be a shelf and no true minimum.", "top_above_the_reactants_eV": {"covered": {"rev-vdW-DF2": 0.48, "r²SCAN+rVV10": 0.57, "optB88-vdW": 0.43, "RPBE": 0.48, "range": "0.14 eV, 29% of their mean size (0.14 eV without RPBE)"}, "clean": {"rev-vdW-DF2": 0.34, "r²SCAN+rVV10": 0.44, "optB88-vdW": 0.3, "RPBE": 0.34}}, "top_above_the_free_molecule_eV": {"covered": {"rev-vdW-DF2": -1.67, "r²SCAN+rVV10": -1.78, "optB88-vdW": -1.8, "RPBE": -0.1, "range": "1.70 eV, 127% of their mean size (0.13 eV without RPBE)", "signs": "agree"}, "clean": {"rev-vdW-DF2": -1.47, "r²SCAN+rVV10": -1.63, "optB88-vdW": -1.51, "RPBE": -0.15}}, "rise_of_the_top_from_the_clean_face_eV": {"rev-vdW-DF2": -0.2, "r²SCAN+rVV10": -0.15, "optB88-vdW": -0.29, "RPBE": 0.05, "range": "0.34 eV, 197% of their mean size (0.14 eV without RPBE)", "signs": "differ, but only by RPBE's"}, "rates": {"about": "By transition-state theory, at kT/h over the highest in free energy of the top and the two sides, with no tunnelling, diffusion or count of equivalent paths. Where two fragments meet, a constant is per site, and is to be multiplied by both coverages. The adsorbate's atoms vibrate harmonically on a rigid slab, with imaginary modes and those under 50 cm⁻¹ raised to that, which understates the entropy of what is loosely bound. They leave out the layer's own vibrations and the entropy of its arrangements. The products apart have no energy here, so no rise to them is counted.", "°C": [200, 300, 400], "forward": {"rev-vdW-DF2_zero_point_change_to_the_top_eV": -0.12, "rev-vdW-DF2_prefactor_over_the_top_at_300_°C_per_s": "1.0e+13", "log10_rate_constant_per_s": {"rev-vdW-DF2": [9.2, 9.9, 10.4], "r²SCAN+rVV10": [8.2, 9.1, 9.7], "optB88-vdW": [9.7, 10.3, 10.8], "RPBE": [9.1, 9.9, 10.4], "range": [1.5, 1.2, 1.1], "range_without_RPBE": [1.5, 1.2, 1.1]}}, "from_the_gas": {"about": "Of an ideal gas that is trapped at every collision, and then either leaves or takes this step, on 15 sites a nm². It assumes a free way to where the path begins, which may be a ready hole in the layer, so the real chance may be orders of magnitude lower.", "collisions_per_site_and_s_at_10_Pa": [10000.0, 9500.0, 8700.0], "log10_chance_per_collision_if_the_way_in_is_free": {"rev-vdW-DF2": [0.0, 0.0, 0.0], "r²SCAN+rVV10": [0.0, 0.0, 0.0], "optB88-vdW": [0.0, 0.0, 0.0], "RPBE": [-4.0, -4.1, -4.1], "range": [4.0, 4.1, 4.1], "range_without_RPBE": [0.0, 0.0, 0.0]}}}, "in_rev-vdW-DF2": {"apart": {"(CH3)2NNH2*": "N to 1 Ru (×2)", "NH2*": "N to 2 Ru"}, "along_the_path": {"before": {"eV_against_the_top_on_the_structures_mesh": -0.48, "parting_N5–N10_Å": 1.49, "bonded": "N to 1 Ru (×2)"}, "top": {"eV_against_the_top_on_the_structures_mesh": 0.0, "parting_N5–N10_Å": 2.01, "bonded": "N to 1 Ru (×2)"}, "after": {"eV_against_the_top_on_the_structures_mesh": -1.64, "parting_N5–N10_Å": 3.0, "bonded": "N to 2 Ru (×2)"}}, "at_the_top": {"bonds_to_the_slab_Å": {"N5–Ru(s)": [2.08], "N10–Ru(s)": [2.01]}, "own_bonds_Å": {"C1–N5": 1.46, "N5–C6": 1.46}, "bader_charge_e": -0.04, "bader_charges_e": {"C1": 0.3, "N5": -0.79, "C6": 0.3, "N10": -0.84}, "work_function_eV": {"the_layer_alone": 5.68, "with_it": 4.8}, "wavenumbers_cm-1": "285i 97 115 148 213 218 258 285 295 346 475 495 595 758 828 878 986 1043 1085 1133 1175 1364 1384 1389 1408 1409 1427 1469 2882 2883 2952 2956 2958 2959 3321 3427", "to_the_nearest_spectators_Å": ["H12–F(l) 2.52", "H11–F(l) 2.53", "N10–P(l) 3.37"], "structure_Å": "C1 0.00 0.00 2.81; H2 -0.17 0.40 3.83; H3 0.46 -1.00 2.90; H4 -0.97 -0.12 2.30; N5 0.89 0.87 2.05; C6 2.07 1.22 2.84; H7 2.70 0.32 2.95; H8 2.66 1.99 2.32; H9 1.78 1.58 3.84; N10 -0.12 2.61 1.98; H11 -0.95 2.35 2.52; H12 0.51 3.19 2.54; Ru(s) 1.03 0.67 -0.02; Ru(s) -0.30 2.98 0.01; F(l) 2.59 4.54 3.00; F(l) -3.13 1.16 3.03; P(l) -1.81 5.52 2.18"}}, "doubts": ["The barrier to getting through the layer from the gas has no estimate here, and may be what limits this step."], "run_times": ["a search for a fragment's layers with the learned potential PET-MAD (96 atoms): 1,696 s on 16 vCPUs (AMD EPYC).", "anneals by molecular dynamics, and relaxations with a learned potential, and not DFT (76 atoms): 89 s on one shared H100.", "relaxations with a learned potential, and not DFT (76 atoms): 2 s on one shared H100.", "rev-vdW-DF2 relaxation of a slab in our DFT code, 4 runs (76 atoms): 71 to 138 s each on 16 vCPUs (AMD EPYC).", "rev-vdW-DF2 single point on a slab in our DFT code, with a search for lower electronic states, 3 runs (76 to 88 atoms): 54 to 1,188 s each on 16 vCPUs (AMD EPYC, Intel Xeon).", "a search for a fragment's poses with the learned potential PET-MAD (76 atoms): 376 s on 16 vCPUs (AMD EPYC).", "a search for a step's saddles with the learned potential PET-MAD, 2 runs (76 to 88 atoms): 969 to 1,332 s each on 16 vCPUs (AMD EPYC, Intel Xeon).", "a search for a fragment's poses among spectators with the learned potential PET-MAD (88 atoms): 1,098 s on 16 vCPUs (Intel Xeon).", "rev-vdW-DF2 search for a saddle and its ends in our DFT code, with the learned potential PET-MAD choosing the steps (88 atoms): 1,731 s on 16 vCPUs (Intel Xeon).", "r²SCAN+rVV10 single point on a slab in our DFT code, with a search for lower electronic states, 2 runs (76 to 88 atoms): 126 to 207 s each on 16 vCPUs (AMD EPYC).", "optB88-vdW single point on a slab in our DFT code, with a search for lower electronic states, 2 runs (76 to 88 atoms): 47 to 151 s each on 16 vCPUs (AMD EPYC, Intel Xeon).", "RPBE single point on a slab in our DFT code, with a search for lower electronic states, 2 runs (76 to 88 atoms): 32 to 66 s each on 16 vCPUs (AMD EPYC).", "rev-vdW-DF2 force constants of an adsorbate by finite differences in our DFT code, 2 runs (88 atoms): 733 to 1,448 s each on 16 vCPUs (Intel Xeon)."]}